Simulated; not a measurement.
{"material": "A free film of polar orthorhombic (Pca2₁) ZrO2 with (001) faces, 7 layers of cations thick, at its crystal's own lattice, bare", "series": ["A free film of polar orthorhombic (Pca2₁) ZrO2 with (001) faces, at its crystal's own lattice, bare. What changes is the thickness.", "A free film of a compound in the phase polar orthorhombic (Pca2₁) with (001) faces, 7 layers of cations thick, at its crystal's own lattice, bare. What changes is the compound.", "A free film of ZrO2 with faces that come from the fluorite cube's {100}, 7 layers of cations thick, at its crystal's own lattice, bare. What changes is the phase and its face."], "method": "Plane-wave PAW DFT in VASP 6.6.1, with static nuclei and a 600 eV cutoff, on a neutral periodic film of Zr14O28 with 14 Å of vacuum and a dipole correction. It was cut from the crystal's r²SCAN+rVV10 structure (indexed on a cell of 5.273, 5.062 and 5.085 Å at 90.0°, 90.0° and 90.0°), with a face of 5.062 × 5.273 Å at 90.0°. Energies are on a 2×2 k-mesh that is shifted off Γ. Levels are on a 2×2 one with Γ, which can miss a band's edge, and so are HSE06's energies, as differences from r²SCAN+rVV10's. One-shot HSE06 is HSE06's energy and levels on r²SCAN+rVV10's orbitals, without self-consistency. There is no vibrational energy, substrate or electrode. The learned potential PET-MAD, with an electrostatic term of ours, relaxed 403 arrangements of a face on 1 cut between the layers of cations, with the inside held, and then 52 whole films. It also relaxed 4 starts made from the forms that like films take at another thickness or strain, in a smaller cell or in a like compound. This film comes from such a start. With steps from PET-MAD, r²SCAN+rVV10 relaxed 6 structures, and this is the lowest. The others ended +0.34, +0.81, +1.62, +1.62 and +1.62 eV from it. One that only DFT keeps may have little or no barrier against leaving its phase. No larger cell was searched, and no other phase unless this film or a like one fell into it. Every atom was free, with no symmetry. The other functionals' values are single points on that structure and on its crystal's. By our own marks, a film keeps its phase if at most a twentieth of its middle layers' bonds break, as few are new, and as vectors they lie within 0.35 Å of the crystal's on average. A bond that moves by over 1.2 Å counts as broken.", "known_errors": ["r²SCAN+rVV10's bare surface energies, as means over Wulff shapes, against 17 measured on oxides, nearly all by calorimetry on powders: 28% off on average (our mark is 25%), and 7 are too large in size; the changes between them are 79% off (mark 50%), and 37 of 49 go the right way. This missed our marks. The measurements disagree too: monoclinic ZrO2 has 3.45 J/m² by its heat of solution (Radha et al., 2009), and 1.93 by that of adsorbing water (Drazin and Castro, 2015).", "r²SCAN+rVV10's shifts of the outer atoms, against 18 from diffraction on TiO2, Al2O3, MgO and ZnO: 64% off on average (our mark is 40%), and 12 are too large in size; 16 of 18 have the right sign. This missed our marks.", "The crystals' ionisation energies in HSE06, one-shot or self-consistent, against 9 from photoemission on oxides and GaN: 7% off on average (our mark is 10%), and 3 are too large in size; the changes between them are 71% off (mark 50%), and 24 of 27 go the right way. This missed our marks.", "A search with twice the effort, from another seed, found a lower form, by over 0.02 J/m², in 0 of 40 bare films that keep their phase. The largest gain was 0.00 J/m², or 0% of their mean surface energy.", "The records give the forms so found, but a film with no such start may have missed as much.", "In PBEsol, Quantum ESPRESSO's energies for each area differ from VASP's by 1.1% on average, in 82 of our bare films.", "On average over the 319 of our bare ZrO2 films that had both, one-shot HSE06 differs from self-consistent HSE06 by 0.2% in the energy for each area, +0.05 eV (+0.6%) in the ionisation energy and +0.12 eV (+2.4%) in the gap."], "doubts": ["Some of these results are doubtful; see the notes after them."], "thickness_at_the_crystal's_density_nm": 1.78, "r²SCAN+rVV10_phase": "Of the 56 bonds that its middle has as cut, it has broken 8, and it has made 4 new. As vectors they lie 0.56 Å from the crystal's. The coordination there is 6.6. So it has left its phase, as it was cut. Of the compound's crystals that we calculated, each turned and strained to fit, the nearest to its middle is monoclinic (P2₁/c), with the atoms a root-mean-square 0.07 Å off, and the next is non-polar orthorhombic (Pbcn), at 0.37 Å.", "energies": {"about": "The film's energy over that of its crystal, for the area of its two faces, so it's their mean.", "excess_energy_J_per_m2": {"r²SCAN+rVV10": 1.707, "r²SCAN": 1.403, "PBEsol": 1.345, "LDA": 1.673, "one-shot HSE06": 1.246, "HSE06": 1.245, "spread_as_percent_of_the_main_value": 27}, "the_compound's_usual_phase": "monoclinic (P2₁/c)", "the_film's_energy_over_that_phase's_crystal_meV_per_cation": {"r²SCAN+rVV10": 441.1, "r²SCAN": 383.8, "PBEsol": 372.5, "LDA": 438.3, "one-shot HSE06": 358.8, "HSE06": 358.9}, "its_own_crystal's_part_of_that_meV_per_cation": {"r²SCAN+rVV10": 34.8, "r²SCAN": 50.0, "PBEsol": 52.3, "LDA": 40.1, "one-shot HSE06": 62.4, "HSE06": 62.7}}, "r²SCAN+rVV10_stress": {"about": "The film's stress beyond its crystal's, as the mean of its two faces. It's positive where a face would shrink, and x is along the cell's first axis.", "excess_stress_N_per_m": {"xx": 0.54, "yy": 4.61, "xy": 0.03}}, "r²SCAN+rVV10_polarisation": {"the_crystal's_bound_charge_by_formal_charges": "0.91 e on each face of the cell (55 μC/cm²), positive on the bottom"}, "levels_eV": {"the_top's_vacuum_over_the_bottom's": {"r²SCAN+rVV10": -0.02, "r²SCAN": -0.02, "PBEsol": -0.02, "LDA": -0.02, "HSE06": -0.01}, "about_the_edges": "Against the vacuum beside each face. The film's own edges are its last filled and first empty levels, wherever in the film they lie.", "the_film's_own_edges": {"r²SCAN+rVV10": {"top": {"ionisation_energy": 7.33, "electron_affinity": 3.37}, "bottom": {"ionisation_energy": 7.34, "electron_affinity": 3.38}, "gap": 3.96}, "one-shot HSE06": {"top": {"ionisation_energy": 8.09, "electron_affinity": 2.93}, "bottom": {"ionisation_energy": 8.1, "electron_affinity": 2.94}, "gap": 5.17}, "HSE06": {"top": {"ionisation_energy": 8.04, "electron_affinity": 2.99}, "bottom": {"ionisation_energy": 8.05, "electron_affinity": 3.0}, "gap": 5.04}}}, "r²SCAN+rVV10_structure": {"about": "Coordinations are Hoppe's effective ones, with their weighted bond lengths. An anion's charge is Bader's, with its hydrogens'. A face's anions are those down to 1.2 Å under its outer layer of cations.", "space_group_within_0.05_A": "P2_1", "its_cut_leaves_two_like_faces": false, "the_crystal": {"coordination": 6.8, "bond_A": 2.148, "bader_charge_e": 2.68, "anions": ["4 O on 3 cations at 2.12 Å, -1.33 e", "4 O on 4 cations at 2.19 Å, -1.35 e"]}, "layers_of_cations_from_the_top": {"coordination": [4.9, 6.3, 6.6, 6.6, 6.6, 6.3, 4.9], "bond_A": [2.066, 2.13, 2.137, 2.139, 2.137, 2.13, 2.066], "bader_charge_e": [2.6, 2.67, 2.67, 2.67, 2.67, 2.67, 2.6]}, "spacings_between_them_A": [2.66, 2.647, 2.636, 2.636, 2.647, 2.661], "their_changes_from_the_crystal's_percent": [4.6, 4.1, 3.7, 3.7, 4.1, 4.7], "each_face's_anions_and_any_foreign_ones_inside": {"top": ["2 O on 2 cations at 2.04 Å, -1.28 e", "1 O on 3 cations at 2.06 Å, -1.29 e", "1 O on 4 cations at 2.25 Å, -1.38 e"], "bottom": ["2 O on 2 cations at 2.04 Å, -1.28 e", "1 O on 3 cations at 2.06 Å, -1.29 e", "1 O on 4 cations at 2.25 Å, -1.38 e"]}, "cell_A": [[5.062, 0.0, 0.0], [0.0, 5.273, 0.0], [0.0, 0.0, 32.0]], "fractional_positions": {"O": "0.7406 0.7074 0.7807; 0.1896 0.1938 0.7694; 0.2597 0.7011 0.7285; 0.6537 0.2521 0.7158; 0.7278 0.7683 0.6999; 0.1085 0.3272 0.6827; 0.2056 0.8250 0.6475; 0.5712 0.2551 0.6294; 0.6640 0.7400 0.6189; 0.0259 0.1709 0.5987; 0.1321 0.6697 0.5661; 0.4907 0.2442 0.5456; 0.5876 0.7600 0.5370; 0.9448 0.3349 0.5158; 0.0540 0.8349 0.4842; 0.4113 0.2601 0.4631; 0.5081 0.7445 0.4543; 0.8669 0.1702 0.4340; 0.9727 0.6714 0.4013; 0.3348 0.2404 0.3811; 0.4276 0.7557 0.3706; 0.7934 0.3254 0.3526; 0.8900 0.8275 0.3172; 0.2712 0.2692 0.3002; 0.3451 0.7531 0.2841; 0.7395 0.2024 0.2715; 0.8093 0.6951 0.2305; 0.2586 0.2085 0.2193", "Zr": "0.5019 0.9526 0.7520; 0.9630 0.4659 0.7445; 0.4395 0.5451 0.6708; 0.8801 0.0455 0.6595; 0.3622 0.9565 0.5885; 0.7970 0.4582 0.5762; 0.2825 0.5449 0.5062; 0.7164 0.0449 0.4939; 0.2018 0.9586 0.4238; 0.6366 0.4567 0.4115; 0.1186 0.5462 0.3405; 0.5593 0.0458 0.3293; 0.0359 0.9670 0.2554; 0.4974 0.4538 0.2481"}}, "notes_on_the_results": {"doubts": ["This film has left the phase that it was cut from, so its values are those of the lowest form that was found, and its energy for each area isn't that phase's surface energy. "]}, "run_times": ["a crystal's r²SCAN+rVV10 relaxation in VASP, with steps from PET-MAD, 10 runs (12 to 24 atoms): 274 to 1,537 s each on 16 vCPUs (AMD EPYC, Intel Xeon).", "a search of the faces with the learned potential PET-MAD, 2 runs (42 atoms): 256 to 902 s each on 16 vCPUs (AMD EPYC, Intel Xeon).", "a film's r²SCAN+rVV10 relaxation in VASP, with steps from PET-MAD, 13 runs (42 atoms): 526 to 2,989 s each on 16 vCPUs (AMD EPYC, Intel Xeon).", "relaxations with the learned potential PET-MAD, 2 runs (42 atoms): 50 to 54 s each on 8 vCPUs (AMD EPYC, Intel Xeon).", "a film's single points in VASP, in r²SCAN+rVV10, r²SCAN, PBEsol and the LDA, with Bader's charges by critic2 (42 atoms): 690 s on 16 vCPUs (AMD EPYC).", "a film's one-shot HSE06 single point in VASP, after one in r²SCAN+rVV10 (42 atoms): 607 s on 16 vCPUs (AMD EPYC).", "a film's HSE06 single point in VASP, after one in r²SCAN+rVV10 (42 atoms): 3,225 s on 32 vCPUs (AMD EPYC).", "a crystal's single points in VASP, in r²SCAN+rVV10, r²SCAN, PBEsol and the LDA, with Bader's charges by critic2 (12 atoms): 222 s on 8 vCPUs (AMD EPYC).", "a crystal's one-shot HSE06 single point in VASP, after one in r²SCAN+rVV10, 3 runs (12 atoms): 152 to 197 s each on 8 vCPUs (AMD EPYC).", "a crystal's HSE06 single point in VASP, after one in r²SCAN+rVV10 (12 atoms): 718 s on 16 vCPUs (AMD EPYC).", "a crystal's single points in VASP, in r²SCAN+rVV10, r²SCAN, PBEsol and the LDA, with Bader's charges by critic2, 2 runs (12 atoms): 179 to 240 s each on 16 vCPUs (AMD EPYC).", "a crystal's HSE06 single point in VASP, after one in r²SCAN+rVV10, 2 runs (12 atoms): 1,148 to 1,197 s each on 32 vCPUs (AMD EPYC).", "a crystal's r²SCAN+rVV10 relaxation in VASP, with steps from PET-MAD, 2 runs (12 atoms): 330 to 446 s each on 8 vCPUs (Intel Xeon)."]}